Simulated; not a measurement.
{"material": "amorphous Ge₁₂Se₅₄S₃₄", "family": "selector and phase-change alloys", "design": {"base": "Se", "second": "S", "second_percent": 34, "third": "Ge", "third_percent": 12, "fourth": null, "fourth_percent": 0}, "nominal_atomic_percent": {"Ge": 12.0, "S": 34.0, "Se": 54.0}, "method": "One cell of this glass, which learned potentials quenched from the melt and DFT then relaxed. One cell's values scatter about the glass's. The melts were cooled under a load, which was chosen to bring six trial glasses near their measured densities. So fast a quench leaves more disorder than a real glass has, and the composition may really crystallise or unmix. VASP then calculated the cells in r²SCAN+rVV10 at one k-point, without spin. A cell counts as relaxed if no force is over 0.15 eV/Å. A learned potential proposes how the ions follow a strain or a field, and directions in which it slides are pinned. That can leave one cell's modulus a fifth too high. The moduli are Voigt's averages, an upper bound. Neighbours are counted within 0.4 Å of the sum of their covalent radii but not across four-membered rings, and their means are over the atoms. The mean bond length averages each kind of bond's median. The formation energy is from the elements' crystals and molecules, whose runs had their own cutoff and k-meshes, with no correction. The electrons' responses are plain r²SCAN's. The spectrum is of independent electrons on a finer mesh, with the empty bands raised by HSE06's shift. Tauc's line is fitted where α is 100,000 to 400,000 per cm. The index is at 1550 nm, from that spectrum alone. The index leaves out the defects' absorption, below the Tauc gap or under 0.25 eV in r²SCAN. A nearly gapless cell's index can be a fifth from the others'.", "check_against_measurements": {"summary": "Against measurements on chalcogenide films and glasses, this method's mean error, and its root-mean-square error in a change, were: density 3% low and 4% (32 cases, and 1 with no value); Young's modulus 14% low and 20% (32 cases); index 7% high and 11% (18 cases); dielectric constant κ 4% high and 24% (8 cases, and 2 with no value); Tauc gap 22% low and 29% (27 cases). Over amorphous materials of all sorts, they were 1% high and 2% for 50 bond lengths, and 1% high and 13% for 53 coordination numbers. Between like materials the Tauc gap did no better than predicting no change. There were too few cases to judge dielectric constant κ. No formation energy or thermal conductivity was compared.", "properties": {"density": {"bar": "met", "least_change_taken_as_resolved": "10%"}, "Young's modulus": {"bar": "missed, with an error in a change of 20%, against a bar of 13% and 44% for predicting no change", "least_change_taken_as_resolved": "22%"}, "refractive index": {"bar": "missed, with an error in a change of 11%, against a bar of 3.5% and 22% for predicting no change", "least_change_taken_as_resolved": "13%"}, "mean bond length": {"bar": "missed, with an error in a change of 2.7% among films, against a bar of 2% and 22% for predicting no change", "least_change_taken_as_resolved": "4%"}, "mean coordination number": {"bar": "missed, with an error in a change of 13% (15% among films), against a bar of 10% and 69% for predicting no change", "least_change_taken_as_resolved": "17%"}}, "failed": {"Tauc gap, between like materials": "an error in a change of 29%, against a bar of 9% and 24% for predicting no change"}}, "atoms_in_the_cell": {"Ge": 12, "S": 34, "Se": 54}, "density_g_per_cm3": 3.603, "youngs_modulus_gpa": 14.16, "mean_coordination": 2.24, "mean_bond_length_angstrom": 2.285, "formation_energy_ev_per_atom": -0.031, "static_dielectric_constant": 6.879, "refractive_index": 2.391, "tauc_gap_ev": 1.747, "bulk_modulus_gpa": 11.67, "shear_modulus_gpa": 5.455, "electronic_dielectric_constant": 5.83, "hse06_gap_between_levels_at_gamma_ev": 2.085, "failures": [], "structure_from_the_learned_potential": {"cubic_cell_side_angstrom": 14.238, "positions_angstrom": {"Ge": [[5.349, 7.304, 13.022], [9.39, 3.007, 12.964], [8.837, 2.533, 9.3], [11.926, 6.143, 4.592], [7.25, 8.325, 10.424], [11.021, 0.777, 10.929], [13.272, 3.388, 3.002], [3.72, 7.48, 9.882], [0.902, 12.58, 7.77], [2.901, 1.111, 8.18], [0.532, 6.164, 8.917], [3.552, 4.345, 8.785]], "S": [[4.803, 3.053, 10.093], [10.522, 5.001, 12.869], [3.361, 1.6, 10.319], [8.08, 2.076, 4.609], [8.93, 13.984, 1.627], [12.635, 2.106, 1.255], [8.633, 6.141, 3.183], [5.959, 12.702, 10.346], [12.092, 13.071, 10.812], [7.121, 6.639, 11.871], [1.652, 4.56, 9.949], [3.416, 6.147, 1.185], [8.0, 3.288, 11.236], [11.419, 4.049, 4.076], [4.745, 6.155, 8.39], [6.159, 14.118, 8.857], [2.474, 11.695, 9.12], [8.188, 7.177, 8.712], [8.24, 3.663, 5.931], [14.169, 5.186, 2.016], [1.146, 13.066, 12.017], [5.407, 6.069, 0.672], [13.039, 11.8, 7.772], [11.477, 10.821, 4.169], [11.957, 2.776, 10.411], [5.135, 4.985, 4.384], [10.517, 0.35, 6.373], [13.935, 6.519, 12.146], [12.361, 6.401, 6.788], [14.108, 5.257, 6.981], [3.23, 14.051, 2.772], [10.421, 1.026, 13.054], [9.319, 0.359, 9.572], [10.802, 5.68, 0.504]], "Se": [[13.411, 3.318, 13.79], [6.053, 9.342, 6.215], [0.84, 12.09, 1.509], [7.093, 10.777, 7.743], [11.701, 11.266, 2.066], [8.693, 10.1, 11.098], [9.198, 11.31, 6.903], [8.29, 10.363, 1.705], [7.223, 0.978, 0.773], [2.54, 10.69, 5.057], [12.802, 6.388, 10.284], [14.001, 6.763, 3.575], [11.453, 9.188, 0.963], [4.535, 13.759, 7.403], [7.108, 3.073, 7.74], [4.431, 12.234, 2.047], [0.585, 0.614, 8.297], [4.593, 2.279, 13.439], [1.446, 11.104, 10.955], [10.616, 8.873, 10.522], [2.802, 11.26, 0.583], [5.124, 9.374, 10.079], [2.723, 2.931, 0.353], [9.925, 7.464, 4.396], [13.515, 9.932, 4.73], [4.896, 10.766, 4.709], [8.826, 6.709, 1.094], [2.947, 8.078, 2.068], [1.051, 2.334, 12.917], [13.308, 12.899, 12.667], [6.128, 9.513, 1.503], [3.332, 6.57, 12.02], [8.65, 13.54, 6.142], [1.92, 12.878, 5.645], [5.948, 1.586, 4.478], [8.203, 3.096, 0.801], [4.351, 14.1, 13.368], [0.373, 2.168, 4.54], [5.494, 9.667, 13.466], [3.47, 7.756, 4.422], [13.443, 0.081, 4.299], [2.981, 5.535, 4.779], [8.109, 12.448, 2.905], [13.711, 8.586, 0.686], [6.382, 13.713, 12.274], [3.146, 3.08, 6.858], [14.177, 8.702, 12.657], [9.969, 8.422, 8.305], [1.676, 0.083, 1.275], [13.133, 9.737, 7.019], [10.927, 3.413, 8.56], [5.21, 3.307, 3.02], [11.201, 0.523, 4.214], [1.714, 8.235, 8.838]]}}, "structure_relaxed_by_dft": {"cubic_cell_side_angstrom": 14.21, "positions_angstrom": {"Ge": [[5.227, 7.267, 12.966], [9.479, 2.948, 12.895], [8.829, 2.513, 9.303], [11.566, 6.101, 4.532], [7.329, 8.302, 10.535], [11.062, 0.716, 10.846], [13.117, 3.58, 2.853], [3.74, 7.391, 9.714], [1.177, 12.242, 7.858], [2.97, 0.924, 8.079], [0.364, 6.218, 8.91], [3.429, 4.259, 8.562]], "S": [[4.702, 3.079, 9.976], [10.545, 4.989, 12.793], [3.393, 1.515, 10.212], [8.155, 1.891, 4.695], [8.776, 13.977, 1.718], [12.572, 2.208, 1.154], [8.354, 6.14, 3.006], [6.063, 12.626, 10.275], [12.199, 13.009, 10.646], [7.096, 6.594, 11.945], [1.496, 4.462, 9.683], [3.149, 6.18, 1.047], [7.954, 3.173, 11.256], [11.158, 4.023, 3.881], [4.575, 6.09, 8.079], [6.21, 14.08, 8.794], [2.801, 11.65, 9.318], [8.678, 7.259, 9.029], [8.308, 3.527, 5.932], [13.825, 5.48, 1.892], [1.234, 13.135, 12.046], [5.191, 6.117, 0.7], [13.481, 11.02, 7.934], [11.175, 10.833, 3.931], [11.895, 2.8, 10.461], [5.148, 4.976, 4.289], [10.741, 0.443, 6.329], [14.105, 6.479, 12.271], [11.837, 6.302, 6.774], [13.627, 5.29, 7.078], [2.861, 0.095, 2.959], [10.494, 0.941, 12.993], [9.348, 0.327, 9.498], [10.542, 5.777, 0.431]], "Se": [[13.448, 3.437, 13.726], [6.765, 9.298, 6.133], [0.458, 12.634, 1.551], [7.555, 10.71, 7.854], [11.126, 11.115, 1.777], [8.535, 10.115, 11.538], [9.701, 11.353, 7.278], [7.79, 10.435, 1.661], [7.222, 1.113, 0.716], [3.188, 10.193, 5.585], [12.804, 6.363, 10.525], [13.695, 6.764, 3.705], [11.329, 8.954, 0.861], [4.655, 13.559, 7.324], [7.109, 3.055, 7.734], [3.997, 12.518, 2.434], [0.666, 0.309, 8.203], [4.698, 2.132, 13.214], [1.767, 11.138, 11.172], [10.592, 8.995, 11.322], [2.225, 11.171, 1.354], [5.204, 9.258, 9.87], [2.91, 3.022, 0.13], [9.591, 7.446, 4.293], [13.376, 11.126, 4.37], [5.4, 10.643, 4.811], [8.556, 6.812, 0.939], [2.628, 8.058, 1.999], [1.094, 2.416, 12.815], [13.339, 12.853, 12.559], [5.572, 9.637, 1.473], [3.371, 6.358, 11.8], [9.01, 13.385, 6.135], [2.131, 12.317, 5.668], [6.012, 1.559, 4.348], [8.379, 3.133, 0.793], [4.546, 13.929, 13.429], [0.374, 2.677, 4.486], [4.981, 9.621, 13.388], [2.852, 7.501, 4.423], [13.822, 0.412, 4.293], [2.913, 5.22, 4.455], [7.668, 12.502, 2.848], [13.685, 8.708, 0.757], [6.521, 13.604, 12.182], [3.175, 2.846, 6.692], [0.098, 8.659, 12.735], [10.413, 8.62, 9.017], [1.687, 0.444, 1.102], [13.787, 9.714, 6.169], [10.892, 3.481, 8.611], [5.507, 3.346, 2.885], [11.534, 0.444, 4.191], [1.643, 8.248, 8.914]]}}, "run_times": ["melt and quench on a learned NEP in LAMMPS, and an anneal on PET-MAD-S 1.6, 6 runs (100 atoms): 804 to 1,977 s each on 4 vCPUs (AMD EPYC, Intel Xeon).", "r²SCAN+rVV10 relaxation in VASP, 6 runs (100 atoms): 494 to 1,966 s each on 16 vCPUs (AMD EPYC).", "r²SCAN response to a field in VASP, 4 runs (100 atoms): 2,122 to 2,776 s each on 16 vCPUs (AMD EPYC).", "r²SCAN+rVV10 force constants in VASP, 4 runs (100 atoms): 624 to 1,417 s each on 16 vCPUs (AMD EPYC).", "r²SCAN+rVV10 elastic constants in VASP, 6 runs (100 atoms): 657 to 1,841 s each on 16 vCPUs (AMD EPYC, Intel Xeon).", "HSE06 levels in VASP, 4 runs (100 atoms): 170 to 257 s each on 16 vCPUs (AMD EPYC).", "r²SCAN optical spectrum in VASP, 4 runs (100 atoms): 468 to 1,363 s each on 16 vCPUs (AMD EPYC, Intel Xeon)."]}